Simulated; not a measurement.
{"formula": "Na3Sc3TiS8", "space_group": "R-3m", "property": "Bader charges", "method": {"name": "r²SCAN, with Bader's analysis of the density", "program": "our DFT code", "known_error": "In our tests on over 100 crystals, our DFT code's and VASP's mean charges of an element differed by 0.01 e in the median, and by about 0.3 e at most, in perchlorates, where our DFT code's match a calculation with all the electrons."}, "notes": ["Sites are numbered by element in the order of the structure's list, and are given only where an element's atoms differ by 0.05 e or more.", "A Bader charge is not an oxidation state: in a salt it's usually smaller, and in an alloy it also counts how the atoms share the space.", "Our own script averages the atoms' charges, and gives any maximum of the density on a bond between two like atoms of a non-metal or metalloid to those atoms.", "The remaining notes are on the crystal's structure and ground state.", "The gap in r²SCAN is typically 20 to 30% too narrow, by our tests."], "values": {"mean_charges_e": {"Na": 0.87, "Sc": 1.88, "Ti": 1.93, "S": -1.27}, "charges_of_unlike_sites_e": {"S1": -1.36, "S2": -1.24}, "mean_basin_volumes_Å3": {"Na": 9.1, "Sc": 10.0, "Ti": 9.0, "S": 30.7}}, "structure": {"cell": {"a": 7.383, "c": 19.965}, "sites": [["Na", "9d", 0.5, 0, 0.5], ["Sc", "9e", 0.5, 0, 0], ["Ti", "3a", 0, 0, 0], ["S", "6c", 0, 0, 0.2609], ["S", "18h", 0.1597, 0.8403, 0.0696]], "relaxed_in": "r²SCAN", "starting_structure": "a calculated one from the Alexandria database"}, "ground_state": {"method": "r²SCAN", "program": "our DFT code", "energy_above_hull_meV_per_atom": 11, "magnetic_order": "none"}, "run_times": {"this_property": ["Our DFT code, r²SCAN single point with Bader charges (15 atoms, 5×5×5 k-mesh): 26 s on 4 vCPUs (Intel Xeon)."]}}